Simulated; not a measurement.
{"formula": "C18H14BrNO2S", "space_group": "P-1", "property": "Bader charges", "method": {"name": "r²SCAN+rVV10, with Bader's analysis of the density", "program": "our DFT code", "known_error": "In our tests on over 100 crystals, our DFT code's and VASP's mean charges of an element differed by 0.01 e in the median, and by about 0.3 e at most, in perchlorates, where our DFT code's match a calculation with all the electrons."}, "notes": ["Sites are numbered by element in the order of the structure's list, and are given only where an element's atoms differ by 0.05 e or more.", "A Bader charge is not an oxidation state: in a salt it's usually smaller, and in an alloy it also counts how the atoms share the space.", "Our own script averages the atoms' charges, and gives any maximum of the density on a bond between two like atoms of a non-metal or metalloid to those atoms.", "The remaining notes are on the crystal's structure and ground state.", "In a crystal of molecules, the gap in r²SCAN+rVV10 was typically 35 to 45% narrower than by G₀W₀ in our tests."], "structure": {"cell": {"a": 9.557, "b": 9.039, "c": 9.617, "alpha": 99.44, "beta": 110.13, "gamma": 92.61}, "sites": [["C", "2i", 0.0308, 0.2376, 0.4242], ["C", "2i", 0.0526, 0.2131, 0.2825], ["C", "2i", 0.1047, 0.8409, 0.3324], ["C", "2i", 0.1102, 0.8248, 0.5909], ["C", "2i", 0.1119, 0.4948, 0.9063], ["C", "2i", 0.1475, 0.3133, 0.5686], ["C", "2i", 0.1841, 0.2669, 0.2503], ["C", "2i", 0.1769, 0.843, 0.2299], ["C", "2i", 0.1947, 0.4883, 0.7982], ["C", "2i", 0.1845, 0.8303, 0.482], ["C", "2i", 0.2145, 0.1836, 0.1298], ["C", "2i", 0.2746, 0.4017, 0.3299], ["C", "2i", 0.3308, 0.8375, 0.2791], ["C", "2i", 0.3328, 0.2332, 0.0907], ["C", "2i", 0.3401, 0.8265, 0.528], ["C", "2i", 0.394, 0.45, 0.2912], ["C", "2i", 0.423, 0.3663, 0.1712], ["C", "2i", 0.4144, 0.8307, 0.4274], ["H", "2i", -0.0149, 0.8487, 0.2953], ["H", "2i", 0.0082, 0.546, 0.8654], ["H", "2i", 0.0856, 0.3826, 0.9242], ["H", "2i", 0.1145, 0.8485, 0.1133], ["H", "2i", 0.144, 0.0802, 0.0663], ["H", "2i", 0.1827, 0.5624, 1.0152], ["H", "2i", 0.2307, 0.6009, 0.7872], ["H", "2i", 0.2505, 0.4715, 0.4201], ["H", "2i", 0.2919, 0.4255, 0.8304], ["H", "2i", 0.3538, 0.1677, -0.0036], ["H", "2i", 0.4044, 0.817, 0.6431], ["H", "2i", 0.4639, 0.5541, 0.3534], ["H", "2i", 0.4657, 0.1742, 0.5373], ["H", "2i", 0.5146, 0.4056, 0.1398], ["O", "2i", 0.0931, 0.4142, 0.6488], ["O", "2i", 0.2767, 0.2852, 0.6079], ["N", "2i", 0.0634, 0.8623, 0.8332], ["S", "2i", 0.1994, 0.909, 0.7761], ["Br", "2i", 0.4298, 0.838, 0.1385]], "relaxed_in": "r²SCAN+rVV10", "starting_structure": "a measured one from the Crystallography Open Database"}, "values": {"mean_charges_e": {"C": 0.12, "H": 0.06, "O": -1.18, "N": -1.33, "S": 0.8, "Br": -0.09}, "charges_of_unlike_sites_e": {"C1": 0.01, "C2": 0.59, "C3": -0.01, "C4": -0.24, "C5": 0.0, "C6": 1.67, "C7": -0.01, "C8": 0.01, "C9": 0.41, "C10": 0.02, "C11": -0.04, "C12": -0.03, "C13": -0.12, "C14": -0.04, "C15": -0.03, "C16": -0.03, "C17": -0.05, "C18": 0.02, "H1": 0.06, "H2": 0.03, "H3": 0.02, "H4": 0.1, "H5": 0.08, "H6": 0.04, "H7": 0.04, "H8": 0.06, "H9": 0.07, "H10": 0.04, "H11": 0.07, "H12": 0.08, "H13": 0.12, "H14": 0.05, "O1": -1.14, "O2": -1.22}, "mean_basin_volumes_Å3": {"C": 10.3, "H": 6.3, "O": 16.4, "N": 15.2, "S": 23.0, "Br": 35.9}}, "ground_state": {"method": "r²SCAN+rVV10", "program": "our DFT code", "energy_above_hull_meV_per_atom": 239, "magnetic_order": "none"}, "notes_on_the_results": {"notes": ["The remaining notes are on the crystal's structure and ground state.", "Its volume ends 7% smaller than in the measured structure from which it began. The calculation leaves out thermal and zero-point expansion."]}, "run_times": {"this_property": ["Our DFT code, r²SCAN+rVV10 single point with Bader charges (74 atoms, 60 k-points): 45 s on 16 vCPUs (AMD EPYC)."]}}